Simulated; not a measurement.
{"property": "capture of carriers at a defect's level", "host": "zinc-blende GaAs", "formula": "GaAs", "space_group": "F-43m", "defect": "Pd on a site of Ga", "symbol": "Pd_Ga", "level": "(-1/-2)", "series": ["Capture at the levels of Pd_Ga in zinc-blende GaAs", "Capture at the (-1/-2) level of Pd_Ga in zinc-blende GaAs, alone and with a neighbouring defect", "Capture at the (-1/-2) level of defects on a site of Ga in zinc-blende GaAs", "Capture at the (-1/-2) level of Pd on a cation's site, in several hosts"], "method": "Every value is calculated by DFT, and not measured, in our plane-wave PAW DFT code. Each is under its method's name: the screened hybrid HSE06; DD-r²SCAN, which is r²SCAN with a share of 1/ε∞ = 0.086 of unscreened exact exchange; the middle-range hybrid HISS; or plain r²SCAN, whose gap is too narrow. The cell has 216 sites, on r²SCAN's lattice, with one mean-value k-point and smooth cutoffs centred on 360 eV (HSE06 and HISS) and 390 eV (DD-r²SCAN and r²SCAN). The defect's runs and the band edges take large frozen cores for As. Each charge's start came from a search of many sites, shapes and spins in r²SCAN and HSE06. HSE06 relaxed those starts. To find two states that a downhill path joins, one charge's structure is then given the other charge and relaxed. Each method relaxed both states at those spins, and followed each along the line through the minima, with closed shells kept unpolarised. Lower electronic states were searched for at both minima's structures, and not at the other points. The points take a looser SCF tolerance than the default, which moved a test's energy by under 0.2 meV. Where the carrier leaves its orbital on the defect, the difference of the two curves is extended as a straight line. Levels have Kumagai and Oba's correction (Phys. Rev. B 89, 195205), and count from that method's own band edges. The ions beyond the cell are added, as a second vibration that a point charge displaces, to the relaxation energies, Huang–Rhys factors, light, barriers and cross-sections. Cross-sections follow Alkauskas, Yan and Van de Walle (Phys. Rev. B 90, 075202), on each method's anharmonic curves. All take HSE06's electron–phonon coupling with the bands within 26 meV of the edge, uncorrected for the cell's charge, and a point charge's Sommerfeld factor at HSE06's harmonic mean mass. That analysis is by our own code. There is no spin–orbit coupling, dispersion term, vibrational entropy or narrowing of the gap by vibrations.", "lab_check": {"result": "This kind missed most of the marks that were set before it was compared with measurements. Only its levels passed. The figures are HSE06's, mostly for Si, Ge and GaN, and no gate oxide or silicon nitride was checked.", "levels": "Passed in HSE06 and DD-r²SCAN, and missed in the other two. 55 of 57 were found, and missed by 0.13 eV on average (10% of the gap), and by up to 0.67. DD-r²SCAN's missed by 0.13, HISS's by 0.18 and r²SCAN's by 0.28. Differences within a host missed by 0.14 eV, which is 90% of their mean size, though those over 0.2 eV had the right sign in 93% of pairs. The only three in oxides (Ga₂O₃ and ZnO) were all about 0.4 eV too shallow (34 to 71% of their depth). HSE06's gaps of GaN and AlN are 8% too narrow, and the other hybrids' 5 to 16% too wide. Oxides' gaps may be further off.", "relaxation_energies": "Missed. 20 were too large by 0.17 eV on average (53% of the measured mean), as an offset and not a factor, and the other hybrids' were larger still. In GaN about 0.07 eV of that comes from how the measured ones are defined. Changes within a host were good to 28%, and those over 0.1 eV had the right sign in 96% of pairs. Ten phonon energies were 37% too low, largely as they leave out the ions beyond the cell.", "light": "Missed. All 16 energies were too low, by 0.45 eV on average (17%; DD-r²SCAN's missed by 12% and HISS's by 11%) and by up to 1.3 in ZnO, though changes over 0.2 eV within a host all had the right sign. Ten widths in GaN were within 11% on average, but their order was unreliable.", "cross_sections": "Missed badly. 30 of 44 got a value. The 16 that release under three times their relaxation energy were off by a median factor of 10, and by up to 10⁵. The other 14 were off by a median factor of about 6,000, and by up to 10¹⁰ or more, nearly all too low, as were all 7 at attractive centres.", "barriers": "Missed. The cross-sections' own had a value for only 11, which missed by 0.02 eV on average, or as much as their size. Of the 16 classical barriers on the curves, 8 were under 0.1 eV, and the rest were 0.12 to 2.3 eV. So a high barrier or a small cross-section here doesn't show that the real capture is slow."}, "known_error": "A random sample, of 69 levels of 25 defects, was repeated in HSE06 in a cell about twice as large, at one k-point. In gaps over 2 eV the levels moved by 0.3% of the gap on average, the relaxation energies by 1.5% of their mean and the barriers by 5% of theirs. In narrower gaps those were 1.3%, 7% and 27%, the last mostly in a few cases. Cross-sections typically moved under twofold, but at worst by over 10⁵ (in Ge). By the later, fuller set of those repeats, about one in nine distances between the minima, and one in seven Huang–Rhys factors, moved by 10% or more. Searching 26 crossings in all coordinates changed their barriers by about 20% of their mean, and lowered 5 by over 0.1 eV. In a small cell, VASP's HSE06 repeated 172 sums of the two relaxation energies to 0.3% of their mean in the wider gaps, and to 0.5% in the narrower. In one more it ended in another electronic state, and was 55% higher. A barrier that rests on an extended curve is rough. Searching 47 defects again, with three times the random moves, found a state that was over 0.1 eV lower at 5 of their 154 stable charges (3%), all in oxides.", "definitions": "Q is the mass-weighted distance along the straight line from the higher charge's minimum (x = 0) to the lower's (x = 1). A charge's relaxation energy is its energy at the other's structure above its own minimum. Its phonon energy is from the cell's curvature along Q about that minimum, and its Huang–Rhys factor counts the phonons in its relaxation. A barrier on the curves is the least classical energy at which the two states meet, with the carrier at its band's edge. Tunnelling or a crossing off the line can make a real activation energy far lower, and a repulsive centre's field adds to it. Marcus's is (released − λ)²/4λ, for the mean relaxation energy λ, where the two are within twofold. A capture is inverted if it releases more than the final charge's relaxation energy. Light's energies are vertical ones, between the level and that band's edge. They're given where they lie in the gap and both charges keep the carrier on the defect, and don't show that it glows. A width is at half height, for a Gaussian. It takes one vibration along the line for all those in the cell, and so is narrower than they would give wherever soft and stiff ones both take part. A cross-section is for direct capture by many phonons alone, into one final structure, and is the coefficient over √(3kT/m), with the density-of-states mass. It leaves out capture through excited or hydrogen-like states, other vibrations, Auger capture and light, so a real one can be far larger. The carrier is taken to be in its band, though many oxides trap holes by themselves. A host's atom between the sites, with an empty site beside it, has sometimes just swung aside by about 1 Å, with its bonds whole. A small v is a vacancy.", "notes_with_values_in_HSE06_unless_they_name_another_method": ["Some of these results are doubtful; see the notes after them."], "band_gap_eV": {"HSE06": 1.35, "DD-r²SCAN": 1.35, "HISS": 1.72, "r²SCAN": 0.96}, "level_above_valence_band_eV": {"HSE06": 1.09, "DD-r²SCAN": 1.13, "HISS": 1.23, "r²SCAN": 0.93}, "distance_between_the_minima_u½Å": {"HSE06": 3.2, "DD-r²SCAN": 2.85, "HISS": 2.91, "r²SCAN": 2.79}, "longest_move_of_an_atom_Å": {"HSE06": 0.12, "DD-r²SCAN": 0.1, "HISS": 0.11, "r²SCAN": 0.1}, "part_of_each_relaxation_energy_from_ions_beyond_the_cell_eV": 0.01, "states": [{"charge": -1, "net_spin_μB": 2, "structure_in_HSE06": "One Pd lies on a 4-fold site of Ga, with 4 As at 2.43 to 2.45 Å.", "relaxation_energy_eV": {"HSE06": 0.16, "DD-r²SCAN": 0.15, "HISS": 0.16, "r²SCAN": 0.14}, "phonon_energy_meV": {"HSE06": 11, "DD-r²SCAN": 12, "HISS": 12, "r²SCAN": 12}, "Huang_Rhys_factor": {"HSE06": 14.0, "DD-r²SCAN": 12.0, "HISS": 12.0, "r²SCAN": 11.0}}, {"charge": -2, "net_spin_μB": 1, "structure_in_HSE06": "One Pd lies on a 4-fold site of Ga, with 4 As at 2.42 to 2.44 Å.", "relaxation_energy_eV": {"HSE06": 0.15, "DD-r²SCAN": 0.14, "HISS": 0.15, "r²SCAN": 0.13}, "phonon_energy_meV": {"HSE06": 11, "DD-r²SCAN": 11, "HISS": 12, "r²SCAN": 11}, "Huang_Rhys_factor": {"HSE06": 13.0, "DD-r²SCAN": 11.0, "HISS": 12.0, "r²SCAN": 11.0}}], "electron_capture": {"reaction": "Pd_Ga(-1) + e⁻ → Pd_Ga(-2)", "centre": "repulsive", "energy_released_eV": {"HSE06": 0.26, "DD-r²SCAN": 0.22, "HISS": 0.49, "r²SCAN": 0.02}, "barrier_rests_on_an_extended_curve_in": "HSE06, DD-r²SCAN and HISS", "barrier_on_the_curves_eV": {"HSE06": 0.02, "DD-r²SCAN": 0.01, "HISS": 0.2, "r²SCAN": 0.02}, "Marcus's_barrier_eV": {"HSE06": 0.02, "DD-r²SCAN": 0.01, "HISS": 0.17, "r²SCAN": 0.02}, "emitted_light_eV": {"HSE06": 0.11, "DD-r²SCAN": 0.08, "HISS": 0.33}, "its_width_at_0_K_eV": {"HISS": 0.11}, "absorbed_light_that_frees_the_carrier_eV": {"HSE06": 0.42, "DD-r²SCAN": 0.37, "HISS": 0.65, "r²SCAN": 0.16}, "direct_multiphonon_cross_section_at_300_K_cm²": {"HSE06": 5.8e-17, "DD-r²SCAN": 6.2e-17, "HISS": 2.2e-19, "r²SCAN": 9.8e-18}, "its_range_among_the_hybrids_in_decades": 2.4, "in_HSE06": {"coupling_eV_per_u½Å": 0.0026, "coupling_taken_at": "Pd_Ga(-2)", "Sommerfeld_factor_at_300_K": 0.24, "coefficient_at_300_K_cm³_per_s": 2.8e-09, "cross_section_cm²": {"150 K": 2.9e-17, "450 K": 6.9e-17}, "its_activation_energy_near_300_K_eV": 0.02}}, "hole_capture": {"reaction": "Pd_Ga(-2) + h⁺ → Pd_Ga(-1)", "centre": "attractive", "energy_released_eV": {"HSE06": 1.09, "DD-r²SCAN": 1.13, "HISS": 1.23, "r²SCAN": 0.93}, "barrier_rests_on_an_extended_curve_in": "HSE06, DD-r²SCAN, HISS and r²SCAN", "barrier_on_the_curves_eV": {"HSE06": 1.44, "DD-r²SCAN": 1.54, "HISS": 1.98, "r²SCAN": 1.12}, "Marcus's_barrier_eV": {"HSE06": 1.4, "DD-r²SCAN": 1.67, "HISS": 1.84, "r²SCAN": 1.21}, "emitted_light_eV": {"HSE06": 0.93, "DD-r²SCAN": 0.98, "HISS": 1.07, "r²SCAN": 0.8}, "its_width_at_0_K_eV": {"HSE06": 0.11, "DD-r²SCAN": 0.11, "HISS": 0.11, "r²SCAN": 0.11}, "absorbed_light_that_frees_the_carrier_eV": {"HSE06": 1.24, "DD-r²SCAN": 1.27, "HISS": 1.39}, "doubts_on_the_cross_section": "In HSE06 the capture releases over three times its relaxation energy, where one vibration gives far too little, and other routes usually take over. The coupling is that of one of several orbitals of nearly the same energy, so the carrier's own may differ. An attractive centre often captures much faster through its hydrogen-like states.", "direct_multiphonon_cross_section_at_300_K_cm²": {"HSE06": "under 1e-24", "DD-r²SCAN": "under 1e-24", "HISS": "under 1e-24", "r²SCAN": "under 1e-24"}, "in_HSE06": {"coupling_eV_per_u½Å": 0.0095, "coupling_taken_at": "Pd_Ga(-1)", "Sommerfeld_factor_at_300_K": 8.7}}, "agreement_between_methods": {"the_level_lies": {"in the gap's upper half": "HSE06, DD-r²SCAN, HISS and r²SCAN"}, "the_lower_barrier_on_the_curves_is": {"the electron's": "HSE06, DD-r²SCAN, HISS and r²SCAN"}, "the_electron's_capture_is": {"inverted": "HSE06, DD-r²SCAN and HISS", "not inverted": "r²SCAN"}, "the_hole's_capture_is": {"inverted": "HSE06, DD-r²SCAN, HISS and r²SCAN"}, "range_of_λ_among_the_hybrids_as_percent_of_its_mean": 8}, "atoms_in_HSE06": {"orbital_that_takes_the_carrier": "By Löwdin's projections at x = 0.5 and one k-point, which can make like atoms differ, it has 29% on Pd1 (mostly d), 20% on As3 (mostly p) and 15% on As1 (mostly p), and 7% on the half of the atoms that is furthest from the defect.", "bonds_and_near_distances_that_change_most_Å_from_-1_to_-2": ["Ga2–As3 2.448 → 2.396", "As1–Ga1 2.445 → 2.396", "As4–Pd1 2.450 → 2.422", "Ga3–As3 2.432 → 2.404", "As3–Pd1 2.450 → 2.425", "As5–Ga2 2.471 → 2.449"], "columns": "atom | place at x = 0, in Å from the defect's middle | move to x = 1, in Å | moments at x = 0 and 1, in μB | Bader charges likewise", "nearest_atoms": ["Pd1 | 0.00 0.00 0.00 | -0.02 -0.09 0.07 | 0.70 0.43 | -0.14 -0.22", "As1 | 1.48 -1.48 -1.22 | 0.02 0.10 -0.07 | 0.17 0.05 | -0.61 -0.64", "As2 | -1.47 1.47 -1.29 | 0.08 -0.05 0.00 | 0.05 0.02 | -0.70 -0.66", "As3 | -1.33 -1.41 1.50 | -0.06 0.03 0.10 | 0.21 0.05 | -0.57 -0.64", "As4 | 1.41 1.33 1.50 | -0.03 -0.03 -0.02 | 0.21 0.15 | -0.57 -0.55", "Ga1 | 2.83 -0.05 -2.68 | 0.05 -0.01 -0.07 | 0.03 0.00 | 0.80 0.80", "Ga2 | -2.78 -0.03 2.90 | -0.06 -0.03 0.07 | 0.03 0.00 | 0.80 0.80", "Ga3 | 0.01 -2.85 2.93 | -0.05 0.01 0.02 | 0.01 0.00 | 0.80 0.80", "As5 | -4.22 -1.43 4.35 | -0.05 -0.01 0.05 | 0.03 0.00 | -0.81 -0.83"]}, "curves_in_HSE06": {"columns": "x | Q in u½Å | the cell's energy in eV above its own minimum, of Pd_Ga(-1) | of Pd_Ga(-2). Brackets mark a point that the curve leaves out, as one charge's electrons are changing their state there or before it, and a dash one that wasn't obtained.", "points": ["-4.13 | -13.20 | 2.576 | –", "-3.00 | -9.60 | 1.391 | –", "-1.97 | -6.28 | 0.601 | –", "-0.96 | -3.07 | 0.143 | (0.330)", "0.00 | 0.00 | 0.000 | 0.135", "0.25 | 0.80 | 0.009 | 0.076", "0.50 | 1.60 | 0.038 | 0.034", "0.75 | 2.40 | 0.084 | 0.009", "1.00 | 3.20 | 0.147 | 0.000", "2.02 | 6.45 | (0.354) | 0.144", "3.07 | 9.80 | – | 0.608", "4.11 | 13.14 | – | 1.404", "5.21 | 16.65 | – | 2.594"]}, "host_crystal": {"primitive_cell_Å": ["2.8340 -2.8341 0.0000", "-2.8340 0.0000 -2.8340", "2.8340 2.8341 0.0000"], "supercell_matrix": [[3, 6, 3], [3, 0, 3], [3, 0, -3]], "nearest_image_Å": 17, "means_over_directions_in_r²SCAN": {"optical_permittivity": 11.67, "static_permittivity": 13.6, "mean_longitudinal_optical_phonon_meV": 36}, "masses_of_one_band_and_valley_in_HSE06": {"electron": {"density_of_states": 0.061, "harmonic_mean": 0.061}, "hole": {"density_of_states": 0.58, "harmonic_mean": 0.13}}}, "notes_on_the_results": {"notes_with_values_in_HSE06_unless_they_name_another_method": ["In the search for starts Pd_Ga(-1) had another spin within 0.1 eV, so its spin is undecided.", "In this host bonds that should be equal can come out slightly unequal. "]}, "run_times": ["HSE06 relaxation and search for lower electronic states in our DFT code, 3 runs (216 atoms): 57 to 87 s each on one H100.", "HSE06 in our DFT code: both charges' relaxations, the points of both curves, and the searches for lower electronic states (216 atoms): 570 s on one H100.", "HSE06 relaxation of the perfect supercell, and band edges in the primitive cell, in our DFT code (216 atoms): 17 s on one H200.", "HSE06 electron–phonon couplings with the band edges in our DFT code (216 atoms): 346 s on one H100.", "DD-r²SCAN in our DFT code: both charges' relaxations, the points of both curves, and the searches for lower electronic states (216 atoms): 576 s on one H100.", "DD-r²SCAN relaxation of the perfect supercell, and band edges in the primitive cell, in our DFT code (216 atoms): 16 s on one H200.", "HISS in our DFT code: both charges' relaxations, the points of both curves, and the searches for lower electronic states (216 atoms): 608 s on one H100.", "HISS relaxation of the perfect supercell, and band edges in the primitive cell, in our DFT code (216 atoms): 28 s on one H200.", "r²SCAN in our DFT code: both charges' relaxations, the points of both curves, and the searches for lower electronic states (216 atoms): 3,042 s on 32 vCPUs (AMD EPYC 9755).", "r²SCAN relaxation of the perfect supercell, and band edges in the primitive cell, in our DFT code (216 atoms): 43 s on 32 vCPUs (Intel Xeon)."]}